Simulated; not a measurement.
{"formula": "C10H10MnN4O10", "space_group": "P2_1/c", "property": "orbital make-up of the electronic states", "method": {"name": "r²SCAN+rVV10, with Löwdin's projections of the states", "program": "our DFT code", "known_error": "In our tests on 61 crystals, our DFT code and VASP agreed within 0.05 eV on a centre and 1 point on a share nine times in ten, but another choice of orbitals often changes a share by 10 to 60% of itself, and typically moves a centre by 0.1 eV, or by 0.3 for an early metal's d and 0.7 for a metal's p."}, "notes": ["Our DFT code projects the states on free atoms' orbitals, made orthogonal by Löwdin's method, and our own script averages over energy, so counts and shares are approximate.", "A shell's centre is the mean energy of the middle 80% of its filled states, over all its element's atoms, and its marks are the means around their 10% and 90% points. Its count includes its share of the bonds, so a formally empty shell has one too.", "Energies are from the valence-band top, and states are counted down to −12 eV. A shell may have gaps between its marks, so its centre is a mean and needn't be a level. Weight in a distant band can pull a mark far out, and the centre too.", "The shares of the highest filled and the lowest empty state are means over any states that are degenerate with them. Those within 0.3 eV can differ, since a flatter band nearby can outweigh that state.", "The rest of the states lies in shells that aren't named, such as most elements' outer s, or in no orbital, as between the atoms. Most metals' empty p shells aren't projected on, so their neighbours' counts and shares take in part of that weight.", "The remaining notes are on the crystal's structure and ground state.", "Without a U, the gap in r²SCAN+rVV10 of a compound with moments on an open d shell can be several times too narrow.", "r²SCAN+rVV10 can choose the wrong magnetic order, or give one to a crystal that really has none."], "caution": "Some of these results are doubtful; see the notes after them.", "structure": {"cell": {"a": 4.879, "b": 22.874, "c": 6.34, "beta": 111.04}, "sites": [["Mn", "2a", 0, 0, 0], ["C", "4e", 0.1153, 0.1715, 0.2709], ["C", "4e", 0.163, 0.1127, 0.2446], ["C", "4e", 0.2794, 0.6322, 0.4768], ["C", "4e", 0.3006, 0.2194, 0.3971], ["C", "4e", 0.4284, 0.0764, 0.3417], ["O", "4e", 0.1519, 0.0432, 0.7524], ["O", "4e", 0.2145, 0.2302, 0.8772], ["O", "4e", 0.3452, 0.5986, 0.0125], ["O", "4e", 0.4126, 0.0247, 0.2689], ["O", "4e", 0.43, 0.7054, 0.9679], ["N", "4e", 0.0859, 0.5891, 0.4106], ["N", "4e", 0.165, 0.6821, 0.3704], ["H", "4e", -0.014, 0.0593, 0.627], ["H", "4e", 0.2603, 0.7226, 0.3969], ["H", "4e", 0.2795, 0.0191, 0.6985], ["H", "4e", 0.384, 0.6614, 0.977], ["H", "4e", 0.5009, 0.6284, 0.5969]], "relaxed_in": "r²SCAN+rVV10", "starting_structure": "a measured one from the Crystallography Open Database"}, "values": {"filled_shells": {"Mn 3d": {"electrons_per_atom": 5.2, "centre_eV": -1.75, "lower_mark_eV": -4.8, "upper_mark_eV": -0.1}, "C 2p": {"electrons_per_atom": 2.0, "centre_eV": -6.7, "lower_mark_eV": -10.4, "upper_mark_eV": -2.3}, "O 2p": {"electrons_per_atom": 4.7, "centre_eV": -5.21, "lower_mark_eV": -9.4, "upper_mark_eV": -2.7}, "N 2p": {"electrons_per_atom": 3.3, "centre_eV": -6.15, "lower_mark_eV": -10.6, "upper_mark_eV": -3.2}, "H 1s": {"electrons_per_atom": 0.4, "centre_eV": -8.84, "lower_mark_eV": -11.5, "upper_mark_eV": -5.8}}, "shares_within_0.3_eV_of_the_valence_band_top_percent": {"Mn 3d": 67, "O 2p": 19, "N 2p": 7, "C 2p": 1, "the rest": 6}, "shares_within_0.3_eV_of_the_conduction_band_bottom_percent": {"C 2p": 54, "O 2p": 29, "N 2p": 13, "Mn 3d": 1, "the rest": 4}, "shares_of_the_highest_filled_state_percent": {"Mn 3d": 65, "N 2p": 14, "O 2p": 11, "C 2p": 1, "the rest": 9}, "shares_of_the_lowest_empty_state_percent": {"C 2p": 55, "O 2p": 28, "N 2p": 13, "Mn 3d": 1, "the rest": 3}, "other_spins_edge_below_the_valence_band_top_eV": 1.96, "other_spins_edge_above_the_conduction_band_bottom_eV": 0.01, "top_and_bottom_have_opposite_spins": true}, "ground_state": {"method": "r²SCAN+rVV10", "program": "our DFT code", "energy_above_hull_meV_per_atom": 120, "magnetic_order": "ferromagnetic", "kind_of_order_is_decided_in_this_method": false}, "notes_on_the_results": {"notes": ["What a shell has below the lowest energy that is counted, as in the 2s bands of N, O and F, is left out, so its count can be short. That limit may run through a band here, so the marks and centres of C 2p, N 2p and H 1s may depend on it.", "The remaining notes are on the crystal's structure and ground state.", "Its volume ends 7% smaller than in the measured structure from which it began. The calculation leaves out thermal and zero-point expansion.", "The magnetic order is undecided, since the lowest states are too close to rank with confidence."]}, "run_times": {"this_property": ["Our DFT code, r²SCAN+rVV10 single point with density of states (70 atoms, 90 k-points, 360-point k-mesh for the density of states, spin-polarised): 28 min on 16 vCPUs (Intel Xeon)."]}}